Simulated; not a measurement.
{"series": "1.85 guests per nm² at the asymmetric 52.2° boundary (3 -4 0)/(2 -11 10) (Σ75) of Rh (fcc)", "what_changes": "the guest", "about": "These values are gathered from the members' own records, and the series may have further members that aren't given here. A pair of members is compared in the methods that have both. The methods disagree on it if two put it in opposite orders, each by more than any stated margin, and it's otherwise too close to tell if one is within that margin. Signs are counted likewise. A percentage is null where the mean size is within the margin. Agreement between methods doesn't show that they're right.", "quantities": [{"quantity": "the added specific resistance at 300 K, in fΩ m²", "methods_and_checks": ["Plane-wave DFT, of one flat boundary in a small repeat, which r²SCAN relaxed from learned potentials' proposals. Clean, it has about 0.41 fΩ m² in r²SCAN. A resistance is from the Landauer transmission, and leaves out the perfect crystals' ballistic one. We found no usable measurement of what a known amount of an impurity adds to a boundary's resistance. On elemental metals' clean boundaries this method missed its lab check, as in earlier studies, since real polycrystals resisted up to several times as much. These energies haven't been compared with measurements."], "members": [{"member": "C", "r²SCAN": 0.031, "PBEsol": 0.031, "LAK": 0.032}, {"member": "O", "note": "The host has changed its form, which the added resistance includes. With the guests taken out again, r²SCAN relaxes it to 0.33 eV a repeat above the clean form, where it has 0.434 fΩ m² against the clean form's 0.414.", "r²SCAN": 0.055, "PBEsol": 0.049, "LAK": 0.059}], "agreement": {"margin": 0.006, "all methods": {"on_each_member's_sign": {"agree": 2, "disagree": 0}, "on_each_pair's_order": {"agree": 1, "disagree": 0}}, "PBEsol against r²SCAN": {"on_each_member's_sign": {"agree": 2, "disagree": 0}, "on_each_pair's_order": {"agree": 1, "disagree": 0}, "mean_difference": -0.003, "mean_absolute_difference_as_percent_of_the_mean_size": 7.0, "mean_absolute_difference_in_changes_between_members_as_percent_of_their_mean_size": 25.0}, "LAK against r²SCAN": {"on_each_member's_sign": {"agree": 2, "disagree": 0}, "on_each_pair's_order": {"agree": 1, "disagree": 0}, "mean_difference": 0.0025, "mean_absolute_difference_as_percent_of_the_mean_size": 5.8, "mean_absolute_difference_in_changes_between_members_as_percent_of_their_mean_size": 12.5}}}, {"quantity": "the segregation energy from the bulk, in eV for each guest, which favours the boundary if negative", "methods_and_checks": ["Plane-wave DFT, of one flat boundary in a small repeat, which r²SCAN relaxed from learned potentials' proposals. Clean, it has about 0.41 fΩ m² in r²SCAN. A resistance is from the Landauer transmission, and leaves out the perfect crystals' ballistic one. We found no usable measurement of what a known amount of an impurity adds to a boundary's resistance. On elemental metals' clean boundaries this method missed its lab check, as in earlier studies, since real polycrystals resisted up to several times as much. These energies haven't been compared with measurements."], "members": [{"member": "C", "r²SCAN": -0.78, "PBEsol": -0.76, "RPBE": -0.62}, {"member": "O", "note": "The host has changed its form, which the added resistance includes. With the guests taken out again, r²SCAN relaxes it to 0.33 eV a repeat above the clean form, where it has 0.434 fΩ m² against the clean form's 0.414.", "r²SCAN": -1.84, "PBEsol": -1.96, "RPBE": -1.74}], "agreement": {"margin": 0.1, "all methods": {"on_each_member's_sign": {"agree": 2, "disagree": 0}, "on_each_pair's_order": {"agree": 1, "disagree": 0}}, "PBEsol against r²SCAN": {"on_each_member's_sign": {"agree": 2, "disagree": 0}, "on_each_pair's_order": {"agree": 1, "disagree": 0}, "mean_difference": -0.05, "mean_absolute_difference_as_percent_of_the_mean_size": 5.3, "mean_absolute_difference_in_changes_between_members_as_percent_of_their_mean_size": 13.2}, "RPBE against r²SCAN": {"on_each_member's_sign": {"agree": 2, "disagree": 0}, "on_each_pair's_order": {"agree": 1, "disagree": 0}, "mean_difference": 0.13, "mean_absolute_difference_as_percent_of_the_mean_size": 9.9, "mean_absolute_difference_in_changes_between_members_as_percent_of_their_mean_size": 5.7}}}]}